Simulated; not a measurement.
{"formula": "Mg5Ag4Al", "space_group": "P4/mmm", "property": "electric field gradients and quadrupole couplings", "method": {"name": "r²SCAN", "program": "dft", "known_error": "In our tests on 74 crystals, 83 quadrupole couplings of various elements lay typically 10% from the measured ones, and within 25% four times in five, though small ones can be far off."}, "notes": ["The gradients are for atoms at rest. Vzz is the tensor's principal value of largest size. A coupling is the size of eQVzz/h, for the isotope's tabulated quadrupole moment Q (Stone, IAEA, INDC(NDS)-0833, 2021). A site's number counts its element's sites in the structure's order."], "caution": "Some of these results are doubtful; see the notes after them.", "structure": {"cell": {"a": 3.319, "c": 16.545}, "sites": [["Mg", "1a", 0, 0, 0], ["Mg", "2g", 0, 0, 0.1978], ["Mg", "2g", 0, 0, 0.3939], ["Ag", "2h", 0.5, 0.5, 0.0991], ["Ag", "2h", 0.5, 0.5, 0.298], ["Al", "1d", 0.5, 0.5, 0.5]], "relaxed_in": "r²SCAN", "starting_structure": "a calculated one from the Alexandria database"}, "values": {"sites": {"Mg1": {"Vzz_1e21_V_per_m2": -0.01}, "Mg2": {"Vzz_1e21_V_per_m2": 0.02}, "Mg3": {"Vzz_1e21_V_per_m2": -0.05, "asymmetry": 0.0, "isotope": "25Mg", "quadrupole_coupling_size_MHz": 0.256, "highest_NQR_line_MHz": 0.077}, "Ag1": {"Vzz_1e21_V_per_m2": null}, "Ag2": {"Vzz_1e21_V_per_m2": null}, "Al": {"Vzz_1e21_V_per_m2": -0.41, "asymmetry": 0.0, "Vzz_axis": "along c", "isotope": "27Al", "quadrupole_coupling_size_MHz": 1.44, "highest_NQR_line_MHz": 0.431}}}, "ground_state": {"method": "r²SCAN", "program": "dft", "energy_above_hull_meV_per_atom": 33, "magnetic_order": "none"}, "notes_on_the_results": {"notes": ["In 10²¹ V/m², Vzz comes out as −0.07 (asymmetry 0.00) at Ag1 and +0.44 (asymmetry 0.00) at Ag2. That isn't given as a value, since it changes much with the k-points.", "By Löwdin's projections, Al's p orbital along the axis of Vzz holds 1.18 electrons, and the two across it 0.95 each on average. These counts move charge from anions to cations, so they compare only between sites with like neighbours, and to about 0.03 electron. In our tests such counts followed large changes of a gradient, but not always those of about 10%.", "At Mg1, Mg2 and Mg3, a coarser mesh of k-points may change the gradient by up to a quarter, or by 0.04 × 10²¹ V/m² where it is small.", "At Mg1 the asymmetry comes out as 0.00, and 25Mg's coupling and highest NQR line as 0.028 and 0.008 MHz. Only Vzz is given as a value, and it shows only that the gradient is near zero, since in a metal so small a one may be mostly the k-mesh's noise.", "At Mg2 the asymmetry comes out as 0.00, and 25Mg's coupling and highest NQR line as 0.096 and 0.029 MHz. Only Vzz is given as a value, and it shows only that the gradient is near zero, since in a metal so small a one may be mostly the k-mesh's noise."]}, "run_times": {"this_property": ["r²SCAN single point with electric field gradients (10 atoms, 2,166 k-points): 13 s on 16 vCPUs (AMD EPYC).", "r²SCAN single point with electric field gradients (10 atoms, 1,024 k-points): 30 s on 4 vCPUs (AMD EPYC).", "r²SCAN single point (10 atoms, 484 k-points): 21 s on 4 vCPUs (AMD EPYC).", "Together these used 6.9 vCPU-minutes."]}}